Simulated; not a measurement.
{"formula": "Y2SiO4(CO3)", "space_group": "P-1", "property": "effective masses", "method": {"name": "r²SCAN without spin–orbit coupling or phonons, as the bare bands' conductivity masses, averaged over each edge's carriers at 300 K", "program": "The DFT code and BoltzTraP2 26.3.1"}, "notes": ["A carrier's mass is the harmonic mean over directions.", "The distance to the next band is the least at one k-point, among the states within 0.1 eV of the edge.", "Coordinates of k are in the reciprocal axes of the conventional cell.", "The remaining notes are on the crystal's structure and ground state.", "The gap in r²SCAN is typically 20 to 30% too narrow, by our tests."], "caution": "Some of these results are doubtful; see the notes after them.", "values": {"electron_mass_mₑ": 4.0, "electron_masses_by_direction_mₑ": {"at 39° from the normal to the bc plane": 2.7, "at 42° from b": 4.5, "at 24° from c": 6.4}, "electron_density_of_states_mass_mₑ": 8.4, "effective_density_of_conduction_states_at_300_K_per_cm3": 6.1e+20, "conduction_bottom_at": "zone-boundary point k = (0, 0.5, −0.5)", "distance_to_the_next_conduction_band_eV": 0.07, "hole_mass_mₑ": 6.4, "hole_masses_by_direction_mₑ": {"at 38° from the normal to the ac plane": 2.9, "at 35° from a": 10, "at 18° from c": 32}, "hole_density_of_states_mass_mₑ": 9.0, "effective_density_of_valence_states_at_300_K_per_cm3": 6.7e+20, "valence_top_at": "Γ", "distance_to_the_next_valence_band_eV": 0.18}, "structure": {"cell": {"a": 6.464, "b": 6.579, "c": 6.654, "alpha": 95.63, "beta": 116.35, "gamma": 92.57}, "sites": [["Y", "2i", 0.2438, 0.3316, 0.3113], ["Y", "2i", 0.2489, 0.0857, 0.7983], ["Si", "2i", 0.2365, 0.842, 0.2586], ["C", "2i", 0.3054, 0.5891, 0.7666], ["O", "2i", 0.0204, 0.2482, 0.9377], ["O", "2i", 0.1566, 0.7158, 0.75], ["O", "2i", 0.1679, 0.0161, 0.4115], ["O", "2i", 0.2348, 0.403, 0.6653], ["O", "2i", 0.3725, 0.6678, 0.4071], ["O", "2i", 0.3862, 0.9666, 0.1591], ["O", "2i", 0.4775, 0.3537, 0.122]], "relaxed_in": "r²SCAN", "starting_structure": "a measured one from the Crystallography Open Database"}, "ground_state": {"method": "r²SCAN", "program": "dft", "energy_above_hull_meV_per_atom": 0, "magnetic_order": "none"}, "notes_on_the_results": {"on_the_method": {"known_error": "We have no test on bands as narrow as its electrons' and holes', whose masses depend strongly on the functional, and whose real carriers often hop as small polarons."}}, "run_times": {"this_property": ["r²SCAN single point with band energies, 5 runs (22 atoms, 48 k-points): from 20 s (bands at 122 k-points) to 42 s (bands at 320 k-points) on 16 vCPUs (AMD EPYC), summing to 2.3 min.", "r²SCAN single point with band energies (22 atoms, 48 k-points, bands at 1 k-point): 10 s on 4 vCPUs (AMD EPYC).", "BoltzTraP2, band interpolation and Boltzmann transport (22 atoms, 5 bands, 514 irreducible k-points): 7 s on 4 vCPUs (Intel Xeon).", "Together these used 38 vCPU-minutes."]}}